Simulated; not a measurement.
{"material": "amorphous B₆₂N₂₉C₉ at 3.236 g/cm³", "family": "covalent amorphous films", "design": {"base": "B", "second": "N", "second_percent": 29, "third": "C", "third_percent": 9, "fourth": null, "fourth_percent": 0, "packing": 102}, "nominal_atomic_percent": {"B": 62.0, "C": 9.0, "N": 29.0}, "method": "One cell of this glass, which learned potentials quenched from the melt and DFT then relaxed. One cell's values scatter about the glass's. Springs hindered gas molecules from forming while it was hot, and where there is Si they also hinder any O from bonding to C or H. The density is an input. So fast a quench leaves far more dangling bonds than a real film has, and the composition may really crystallise or unmix. VASP then calculated the cells in r²SCAN+rVV10 at one k-point, without spin. A cell counts as relaxed if no force is over 0.15 eV/Å. A learned potential proposes how the ions follow a strain or a field, and directions in which it slides are pinned. That can leave one cell's modulus a fifth too high. The moduli are Voigt's averages, an upper bound. Neighbours are counted within 0.4 Å of the sum of their covalent radii but not across four-membered rings, and their means are over the atoms other than hydrogen. The mean bond length averages each kind of bond's median, and leaves out bonds to hydrogen. The formation energy is from the elements' crystals and molecules, whose runs had their own cutoff and k-meshes, with no correction. The electrons' responses are plain r²SCAN's. The spectrum is of independent electrons on a finer mesh, with the empty bands raised by HSE06's shift. The index is at 633 nm, from ε∞ in a finite field, with that spectrum's dispersion. A defect's absorption can pull a cell's index below √ε∞.", "check_against_measurements": {"summary": "Against measurements on deposited films, at their measured densities, this method's mean error, and its root-mean-square error in a change, were: Young's modulus 15% high and 31% (9 cases, and 4 with no value); index 31% high and 76% (10 cases, and 7 with no value); dielectric constant κ 4% low and 23% (13 cases, and 1 with no value). Over amorphous materials of all sorts, they were 1% high and 2% for 50 bond lengths, and 1% high and 13% for 53 coordination numbers. The index did no better than predicting no change. No formation energy or thermal conductivity was compared.", "properties": {"Young's modulus": {"bar": "missed, with an error in a change of 31%, against a bar of 22% and 143% for predicting no change", "least_change_taken_as_resolved": "37%"}, "dielectric constant κ": {"bar": "missed, with an error in a change of 23%, against a bar of 15% and 40% for predicting no change", "least_change_taken_as_resolved": "27%"}, "mean bond length": {"bar": "missed, with an error in a change of 2.7% among films, against a bar of 2% and 22% for predicting no change", "least_change_taken_as_resolved": "4%"}, "mean coordination number": {"bar": "missed, with an error in a change of 13% (15% among films), against a bar of 10% and 69% for predicting no change", "least_change_taken_as_resolved": "17%"}}, "failed": {"refractive index": "an error in a change of 76%, against a bar of 3.5% and 18% for predicting no change"}}, "atoms_in_the_cell": {"B": 63, "C": 9, "N": 29}, "density_g_per_cm3": 3.236, "youngs_modulus_gpa": 639.905, "mean_coordination": 4.495, "mean_bond_length_angstrom": 1.606, "formation_energy_ev_per_atom": -0.294, "pressure_gpa": 32.629, "bulk_modulus_gpa": 380.802, "shear_modulus_gpa": 262.271, "failures": [], "structure_from_the_learned_potential": {"cubic_cell_side_angstrom": 8.497, "positions_angstrom": {"B": [[7.846, 6.311, 6.021], [6.706, 2.63, 1.279], [0.687, 0.153, 0.225], [7.786, 5.751, 3.664], [1.723, 0.182, 2.535], [1.2, 3.815, 0.042], [2.918, 0.087, 7.394], [0.827, 2.115, 7.162], [3.249, 3.604, 1.171], [0.123, 1.677, 1.875], [1.64, 4.48, 1.581], [5.833, 2.474, 5.345], [1.674, 5.236, 7.51], [3.257, 5.042, 4.798], [2.755, 3.822, 2.734], [4.895, 5.394, 2.809], [5.013, 1.2, 3.828], [1.309, 1.777, 5.442], [4.195, 0.312, 1.498], [2.681, 6.749, 1.529], [6.61, 0.188, 0.793], [7.728, 6.843, 8.269], [6.721, 0.475, 3.182], [4.972, 2.906, 1.935], [0.089, 4.858, 7.818], [0.271, 3.401, 1.719], [8.258, 8.112, 4.098], [2.689, 7.572, 5.286], [4.935, 6.72, 0.558], [1.416, 6.309, 3.38], [1.142, 0.114, 5.293], [7.358, 3.44, 3.447], [6.809, 5.18, 1.434], [4.431, 6.403, 6.561], [6.124, 7.455, 2.643], [4.859, 1.59, 7.861], [0.265, 2.537, 3.322], [0.446, 8.24, 6.785], [1.13, 3.91, 3.089], [0.054, 6.909, 1.895], [2.602, 3.869, 7.055], [6.125, 7.881, 6.968], [7.162, 1.45, 7.389], [6.612, 0.788, 4.832], [2.074, 2.416, 3.532], [5.777, 4.716, 5.328], [4.209, 4.8, 0.545], [8.159, 3.306, 7.616], [6.016, 7.121, 4.602], [2.447, 6.608, 7.807], [8.381, 2.727, 5.894], [2.57, 1.845, 0.554], [6.178, 5.273, 7.591], [4.162, 0.183, 4.901], [0.933, 1.118, 3.875], [2.723, 0.788, 5.846], [4.003, 1.856, 5.189], [8.007, 4.281, 6.295], [5.507, 2.941, 0.067], [3.237, 2.332, 2.154], [4.238, 3.842, 6.85], [3.7, 7.379, 3.649], [0.923, 4.493, 5.26]], "C": [[2.332, 3.893, 5.475], [3.101, 7.996, 2.282], [0.58, 5.464, 6.401], [7.499, 6.77, 4.658], [6.053, 3.68, 4.269], [2.631, 2.546, 4.964], [5.576, 8.214, 5.523], [5.11, 3.898, 3.173], [2.609, 6.391, 4.318]], "N": [[7.123, 1.83, 5.826], [0.534, 5.017, 3.88], [5.295, 5.467, 1.382], [5.111, 6.691, 3.531], [4.726, 2.434, 6.379], [3.286, 7.204, 6.645], [3.806, 4.532, 3.457], [7.12, 1.242, 1.805], [4.489, 1.554, 2.404], [5.467, 7.902, 1.337], [1.297, 0.979, 1.271], [0.066, 0.947, 7.6], [1.457, 5.967, 1.81], [5.116, 4.264, 7.966], [3.497, 6.277, 0.443], [1.611, 7.896, 7.856], [0.667, 7.616, 3.0], [6.099, 0.569, 7.876], [7.366, 5.476, 0.032], [7.332, 3.833, 1.946], [7.657, 7.384, 6.967], [7.298, 6.221, 2.376], [3.668, 0.851, 0.024], [1.981, 2.662, 7.916], [8.079, 7.745, 0.764], [5.44, 6.605, 7.598], [6.764, 5.052, 6.257], [6.999, 2.682, 8.255], [4.465, 5.184, 5.737]]}}, "structure_relaxed_by_dft": {"cubic_cell_side_angstrom": 8.497, "positions_angstrom": {"B": [[7.891, 6.342, 6.018], [6.694, 2.643, 1.272], [0.684, 0.155, 0.242], [7.822, 5.779, 3.653], [1.768, 0.197, 2.538], [1.148, 3.757, 0.056], [2.905, 0.093, 7.37], [0.845, 2.116, 7.19], [3.276, 3.613, 1.181], [0.145, 1.699, 1.882], [1.629, 4.482, 1.57], [5.906, 2.576, 5.486], [1.705, 5.218, 7.536], [3.257, 5.052, 4.778], [2.73, 3.802, 2.751], [4.908, 5.366, 2.804], [4.966, 1.047, 3.644], [1.269, 1.797, 5.394], [4.185, 0.279, 1.438], [2.679, 6.744, 1.517], [6.633, 0.185, 0.806], [7.738, 6.85, 8.27], [6.67, 0.52, 3.2], [4.959, 2.894, 1.892], [0.097, 4.868, 7.829], [0.275, 3.392, 1.706], [8.227, 8.101, 4.11], [2.602, 7.537, 5.312], [4.945, 6.717, 0.549], [1.435, 6.331, 3.361], [1.127, 0.138, 5.282], [7.332, 3.417, 3.45], [6.81, 5.179, 1.437], [4.42, 6.391, 6.577], [6.108, 7.44, 2.637], [4.86, 1.589, 7.867], [0.236, 2.521, 3.403], [0.439, 8.264, 6.788], [1.131, 3.89, 3.09], [0.05, 6.924, 1.883], [2.604, 3.869, 7.044], [6.142, 7.881, 6.974], [7.165, 1.453, 7.43], [6.683, 0.757, 4.89], [2.093, 2.389, 3.51], [5.767, 4.703, 5.328], [4.2, 4.822, 0.532], [8.168, 3.319, 7.657], [6.039, 7.117, 4.604], [2.424, 6.603, 7.821], [8.393, 2.736, 5.909], [2.546, 1.794, 0.533], [6.184, 5.289, 7.585], [4.222, 0.229, 4.92], [0.929, 1.103, 3.855], [2.687, 0.785, 5.834], [3.936, 1.833, 5.248], [8.018, 4.297, 6.299], [5.499, 2.962, 0.057], [3.203, 2.318, 2.116], [4.242, 3.887, 6.833], [3.748, 7.442, 3.641], [0.917, 4.509, 5.257]], "C": [[2.314, 3.897, 5.481], [3.121, 7.98, 2.275], [0.583, 5.467, 6.411], [7.51, 6.774, 4.658], [6.04, 3.629, 4.273], [2.636, 2.563, 4.938], [5.622, 8.219, 5.534], [5.102, 3.877, 3.167], [2.616, 6.42, 4.316]], "N": [[7.125, 1.842, 5.879], [0.543, 5.018, 3.873], [5.301, 5.466, 1.374], [5.121, 6.672, 3.541], [4.74, 2.426, 6.364], [3.293, 7.215, 6.635], [3.786, 4.524, 3.432], [7.128, 1.248, 1.826], [4.466, 1.543, 2.352], [5.479, 7.894, 1.335], [1.315, 0.973, 1.279], [0.068, 0.963, 7.628], [1.451, 5.978, 1.802], [5.113, 4.282, 7.959], [3.497, 6.301, 0.437], [1.607, 7.893, 7.865], [0.658, 7.652, 2.985], [6.106, 0.573, 7.894], [7.377, 5.49, 0.036], [7.318, 3.828, 1.961], [7.654, 7.394, 6.972], [7.297, 6.233, 2.375], [3.666, 0.828, 0.003], [2.004, 2.65, 7.913], [8.062, 7.769, 0.767], [5.442, 6.618, 7.587], [6.749, 5.015, 6.252], [6.989, 2.699, 8.265], [4.45, 5.169, 5.741]]}}, "run_times": ["melt and quenches on learned NEPs in LAMMPS, and an anneal on PET-MAD-S 1.6, 6 runs (99 to 101 atoms): 3,441 to 6,813 s each on 4 vCPUs (AMD EPYC, Intel Xeon).", "r²SCAN+rVV10 relaxation in VASP, 6 runs (99 to 101 atoms): 311 to 692 s each on 16 vCPUs (AMD EPYC, Intel Xeon).", "r²SCAN response to a field in VASP, with no result: 1,878 s on 16 vCPUs (AMD EPYC).", "r²SCAN+rVV10 elastic constants in VASP, 5 runs (99 to 101 atoms): 433 to 1,294 s each on 16 vCPUs (AMD EPYC, Intel Xeon).", "HSE06 levels in VASP, 4 runs (99 to 101 atoms): 45 to 54 s each on 16 vCPUs (AMD EPYC, Intel Xeon).", "r²SCAN optical spectrum in VASP, 4 runs (99 to 101 atoms): 162 to 211 s each on 16 vCPUs (AMD EPYC, Intel Xeon).", "r²SCAN response to a field in VASP, 3 runs (99 to 101 atoms): 348 to 476 s each on 16 vCPUs (AMD EPYC, Intel Xeon).", "r²SCAN+rVV10 force constants in VASP, with no result, 2 runs: 286 to 374 s each on 16 vCPUs (AMD EPYC).", "r²SCAN+rVV10 elastic constants in VASP, with no result: 173 s on 16 vCPUs (Intel Xeon).", "r²SCAN+rVV10 force constants in VASP (99 atoms): 458 s on 16 vCPUs (AMD EPYC)."]}